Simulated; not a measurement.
{"formula": "Li2NiRhO4", "space_group": "P2/m", "property": "relaxed structure and formation energy", "method": {"name": "r²SCAN+U (U = 2.4 eV on Ni)", "program": "dft", "known_error": "On oxides and halides with a U in our tests, it missed measured formation enthalpies by 0.03 eV per atom and volumes by 1% on average. Its competing phases and elements may have used any of our builds. Put on one zero, their energies agreed within 0.13 meV per atom in nine of ten, but about one magnetic run in fifty ended in another state."}, "notes": ["A learned potential took the relaxation's first steps, and DFT finished it. No distortion of lower symmetry was looked for, except any that an order of spins or orbitals brings, so the crystal may be unstable against one.", "The hull is built from a list of measured and predicted phases of these elements, in the same method. Most of those were relaxed by a learned potential and then loosely by DFT, which in a few left the potential's cell as it was.", "The energies of the metals with a U, and of O₂, F₂ and Cl₂, each have a shift that is fitted to measured formation enthalpies.", "The states at the Fermi level are averaged over about 0.1 eV.", "A label such as Li1 counts that element's sites, in the structure's order.", "The formation energy is relative to bcc Li, Ni's fitted energy, fcc Rh and O₂'s fitted energy.", "The calculation leaves out spin–orbit coupling, which is strong on Rh, and can change or remove the moments, and with them the order and any gap.", "r²SCAN+U can choose the wrong magnetic order, or give one to a crystal that really has none."], "caution": "Some of these results are doubtful; see the notes after them.", "structure": {"cell": {"a": 5.037, "b": 2.962, "c": 5.155, "beta": 110.21}, "sites": [["Li", "1a", 0, 0, 0], ["Li", "1f", 0, 0.5, 0.5], ["Ni", "1e", 0.5, 0.5, 0], ["Rh", "1g", 0.5, 0, 0.5], ["O", "2m", 0.2784, 0, 0.7533], ["O", "2n", 0.261, 0.5, 0.2627]], "relaxed_in": "r²SCAN+U (U = 2.4 eV on Ni)", "before_relaxation": {"source": "a calculated one, made by putting other elements into a structure from the Materials Project or the Crystallography Open Database and relaxing it with the learned potential PET-OMat", "space_group": "P2/m", "cell": {"a": 5.075, "b": 3.013, "c": 5.171, "beta": 109.94}, "sites": [["Li", "1a", 0, 0, 0], ["Li", "1f", 0, 0.5, 0.5], ["Ni", "1e", 0.5, 0.5, 0], ["Rh", "1g", 0.5, 0, 0.5], ["O", "2m", 0.2722, 0, 0.7495], ["O", "2n", 0.2654, 0.5, 0.268]]}}, "values": {"formation_energy_eV_per_atom": -1.552, "energy_above_hull_meV_per_atom": 2, "band_gap_eV": 0.0, "states_at_fermi_level_per_eV_per_atom": 0.3, "unenhanced_sommerfeld_coefficient_mJ_per_K2_per_mol_of_atoms": 0.7, "density_g_per_cm3": 5.51, "volume_Å3_per_atom": 9.02, "magnetic_order": "ferrimagnetic", "kind_of_order_is_decided_in_this_method": true, "net_moment_μB_per_formula_unit": 1.0, "dimensions_of_bonding": 3, "is_polar": false, "nearest_neighbours_Å": {"Rh–O": 1.99, "Ni–O": 2.02, "Li–O": 2.08}, "neighbours": {"Li1": "6 O (4 at 2.13 and 2 at 2.19 Å) [LiO₆ octahedron]", "Li2": "6 O (2 at 2.08 and 4 at 2.14 Å) [LiO₆ octahedron, angles 87 to 93°]", "Ni": "6 O (4 at 2.02 and 2 at 2.10 Å) [NiO₆ octahedron, angles 85 to 95°]", "Rh": "6 O (2 at 1.99 and 4 at 2.03 Å) [RhO₆ octahedron, angles 86 to 94°]", "O1": "1 Rh at 1.99 Å, 2 Ni at 2.02 Å and 3 Li (2 at 2.14 and 1 at 2.19 Å)", "O2": "2 Rh at 2.03 Å, 3 Li (1 at 2.08 and 2 at 2.13 Å) and 1 Ni at 2.10 Å"}, "shortest_distances_of_other_pairs_Å": {"Li–Ni": 2.92, "Li–Rh": 2.92, "Li–Li": 2.96, "Ni–Ni": 2.96, "Rh–Rh": 2.96, "Ni–Rh": 2.97}, "lowest_mixture_of_other_formulas": [{"formula": "Li2RhO3", "space_group": "C2/m", "share_of_atoms": 0.75, "formation_energy_eV_per_atom": -1.66, "structure_is_from": "the Materials Project"}, {"formula": "NiO", "space_group": "Fm-3m", "share_of_atoms": 0.25, "formation_energy_eV_per_atom": -1.234, "structure_is_from": "the Materials Project"}], "energy_above_that_mixture_meV_per_atom": 2}, "notes_on_the_results": {"notes": ["Through its 6 O, Li1 shares edges with 6 Li, 4 Ni and 2 Rh, and corners with 6 Rh. Through its 6 O, Li2 shares edges with 6 Li, 2 Ni and 4 Rh, and corners with 6 Ni. Through its 6 O, Ni shares edges with 6 Li, 2 Ni and 4 Rh, and corners with 6 Li. Through its 6 O, Rh shares edges with 6 Li, 4 Ni and 2 Rh, and corners with 6 Li.", "Another structure of this formula, one built by analogy with a form of Li₂NiCoO₄, in space group C2/m, lies 1 meV per atom above the crystal, which counts as a tie, and has nearly the same volume.", "Occupations of the d shells' natural orbitals, out of 1 for each spin, with U = 2.4 eV on Ni: Ni, majority 1.00 × 3, 0.99, 0.92 and minority 1.00 × 3, 0.20, 0.16.", "The electrons with a U may settle in several states, and this is the lowest that a search found in this cell.", "It has no gap, as the valence and conduction bands overlap, by at least 0.60 eV.", "The crystal comes out as a metal with its U, which suits insulators: a U favours moments, and an order of charges or orbitals that would open a gap can be missed."]}, "run_times": {"relaxation_and_ground_state": ["r²SCAN+U single point (8 atoms, 120 k-points, spin-polarised): 1.7 min on 4 vCPUs (Intel Xeon).", "r²SCAN+U single point, 2 runs (spin-polarised, light settings): 50 s (16 atoms, 210 k-points) and 3.0 min (32 atoms, 108 k-points) on 16 vCPUs (Intel Xeon).", "r²SCAN+U search for the lowest filling of the orbitals, 2 runs (8 atoms, 45 k-points, spin-polarised, light settings): 8 to 11 s each on 4 vCPUs (Intel Xeon).", "r²SCAN+U single point, 10 runs (8 atoms): from 6 s (80 k-points, spin-polarised, light settings) to 19 s (432 k-points, spin-polarised, light settings) on 4 vCPUs (Intel Xeon), summing to 2.4 min.", "r²SCAN+U single point, 10 runs (spin-polarised): from 9 s (16 atoms, 210 k-points, light settings) to 32 s (8 atoms, 1,200 k-points) on 16 vCPUs (Intel Xeon), summing to 2.8 min.", "r²SCAN+U relaxation, 2 runs (spin-polarised): 23 s (8 atoms, 560 k-points, 6 steps) and 35 s (16 atoms, 600 k-points, 5 steps) on 16 vCPUs (Intel Xeon).", "r²SCAN+U single point with band energies, 7 runs (8 atoms, 1,200 k-points, spin-polarised): from 18 s (bands at 26 k-points) to 44 s (bands at 915 k-points) on 16 vCPUs (Intel Xeon), summing to 3.2 min.", "Together these used 3.2 vCPU-hours."]}}